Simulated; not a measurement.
{"formula": "NaSrFeH6", "space_group": "F-43m", "property": "magnetic ordering temperature, exchange couplings and magnons", "method": {"name": "r²SCAN fit to collinear orders' energies, with a classical Monte Carlo", "program": "The DFT code and UppASD 6.0.2", "known_error": "On insulators in our tests, it came within a quarter of the measured ordering temperature for 8 of 17, and was mostly too high."}, "notes": ["The couplings are from the energies of collinear orders, with the relaxed crystal held. 12 runs were made, in cells of up to 36 atoms. The k-meshes have 25 to 64 points. The order's distortion, which is averaged out of the structure, is left out of these runs too. It lowers the calculated order, so the model can understate that order's stability and its ordering temperature.", "The Curie–Weiss temperature is much rougher than an ordering temperature, and can have the wrong sign where couplings compete.", "With the same couplings, quantum spins S would have mean-field and Curie–Weiss temperatures (S + 1)/S times as large as these classical ones.", "For Cr, Mn, Fe and Ni, r²SCAN's couplings are about 1.2 to 2.2 times too strong (judging by Alaei et al., arXiv:2504.15764). Classical spins order too low, which partly hides that in the temperature.", "The remaining notes are on the crystal's structure and ground state.", "r²SCAN can choose the wrong magnetic order, or give one to a crystal that really has none.", "r²SCAN puts the magnetic metals Cr, Fe and Co too low in energy beside many of their compounds, so this crystal's energy above the hull may be too high."], "caution": "Some of these results are doubtful; see the notes after them.", "values": {"neel_temperature_K": null}, "structure": {"cell": {"a": 7.309}, "sites": [["Na", "4a", 0, 0, 0], ["Sr", "4b", 0.5, 0.5, 0.5], ["Fe", "4c", 0.25, 0.25, 0.25], ["H", "24g", 0.0327, 0.25, 0.25]], "relaxed_in": "r²SCAN", "starting_structure": "a calculated one, made by putting other elements into a structure from the Materials Project or the Crystallography Open Database and relaxing it with the learned potential PET-OMat"}, "ground_state": {"method": "r²SCAN", "program": "dft", "energy_above_hull_meV_per_atom": 29, "magnetic_order": "antiferromagnetic"}, "notes_on_the_results": {"notes": ["Those differ slightly, which adds to the error of any difference between the runs, and can by itself fail a check.", "The fit is too poor for any of the figures below to be given as a value. Such a misfit comes from couplings of more than two spins, from orbitals that are filled differently in different orders, or from longer couplings than could be fitted.", "They are fitted to E = −Σ J e·e over pairs of unit vectors, so a positive J favours parallel spins. There are 3 couplings, out to 9.0 Å, which take in those of longer bonds. Of the couplings, 1 is too small to tell from none, and taken as none. The fit misses the energies by 73 meV per spin, where those energies span 560 meV per spin. The spins are Fe 1.0 μB, by the orders' net moments.", "The chief couplings in meV, each with the first atom's number of such neighbours and how their spins lie: Fe–Fe +82.6 (6 at 7.31 Å, parallel), −19.9 (24 at 8.95 Å, 67% opposed).", "All of one atom's couplings add up to: Fe +655 meV. In such a sum each counts as positive where it favours this order. In the model, parallel spins lie 319 meV per spin above this order, with the structure held.", "In the model this order is stable against every small turn, so no spiral, canting or other order lies lower.", "In a classical Monte Carlo (UppASD) it orders at 1930 K, against 2530 K in mean field. The Curie–Weiss temperature is +65 K for these classical spins.", "Magnons, by UppASD's linear spin-wave theory without anisotropy: their band is 2300 meV wide, and long waves travel at 710 km/s in the fastest direction and 370 in the slowest.", "The remaining notes are on the crystal's structure and ground state.", "In its magnetic order, a distortion strains the crystal by up to 2.0% and shifts atoms by up to 0.04 Å, which is averaged out in the structure that is given.", "Without a U, the gap in r²SCAN of a compound with moments on an open d shell can be several times too narrow."]}, "run_times": {"this_property": ["r²SCAN single point, 4 runs (spin-polarised): from 19 s (18 atoms, 49 k-points) to 35 s (36 atoms, 32 k-points) on 4 vCPUs (Intel Xeon), summing to 1.9 min.", "r²SCAN single point, 2 runs (36 atoms, 36 k-points, spin-polarised): 15 to 27 s each on 16 vCPUs (Intel Xeon).", "r²SCAN single point, 6 runs (spin-polarised): from 22 s (18 atoms, 49 k-points) to 1.8 min (36 atoms, 32 k-points) on 4 vCPUs (Intel Xeon), summing to 5.9 min.", "UppASD, classical Heisenberg Monte Carlo temperature scan with the model's ground state and spin waves (2 spins and 30 couplings per cell, supercells of some thousands of spins): 19 s on 16 vCPUs (Intel Xeon).", "Together these used 47 vCPU-minutes."]}}